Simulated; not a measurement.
{"formula": "NiNb2O6", "space_group": "P321", "property": "electric field gradients and quadrupole couplings", "method": {"name": "r²SCAN+U (U = 2.4 eV on Ni)", "program": "our DFT code", "known_error": "In our tests on 74 crystals, none a known magnet or with a U, 83 quadrupole couplings lay typically 10% from the measured ones, but small ones can be far off, and in four salts with nearly degenerate d orbitals Fe's Mössbauer splittings were mostly 1.6 to 3 times too large."}, "notes": ["The gradients are for atoms at rest. Vzz is the tensor's principal value of largest size. A coupling is the size of eQVzz/h, for the isotope's tabulated quadrupole moment Q (Stone, IAEA, INDC(NDS)-0833, 2021). A site's number counts its element's sites in the structure's order.", "The remaining notes are on the crystal's structure and ground state.", "In our tests on oxides of divalent Mn or Ni, the gap in r²SCAN with a U was mostly too narrow, by up to 1.8 eV.", "r²SCAN+U can choose the wrong magnetic order, or give one to a crystal that really has none."], "caution": "Some of these results are doubtful; see the notes after them.", "values": {"sites": {"Ni1": {"Vzz_1e21_V_per_m2": 0.0}, "Ni2": {"Vzz_1e21_V_per_m2": -0.36, "asymmetry": 0.0, "isotope": "61Ni", "quadrupole_coupling_size_MHz": 1.39, "highest_NQR_line_MHz": 0.696}, "Nb1": {"Vzz_1e21_V_per_m2": -5.26, "asymmetry": 0.03, "Vzz_axis": "along c", "isotope": "93Nb", "quadrupole_coupling_size_MHz": 40.7, "highest_NQR_line_MHz": 6.78}, "Nb2": {"Vzz_1e21_V_per_m2": 7.59, "asymmetry": 0.73, "Vzz_axis": "at right angles to c", "isotope": "93Nb", "quadrupole_coupling_size_MHz": 58.7, "highest_NQR_line_MHz": 9.35}, "O1": {"Vzz_1e21_V_per_m2": -3.14, "asymmetry": 0.16, "isotope": "17O", "quadrupole_coupling_size_MHz": 1.94, "highest_NQR_line_MHz": 0.58}, "O2": {"Vzz_1e21_V_per_m2": -2.75, "asymmetry": 0.67, "isotope": "17O", "quadrupole_coupling_size_MHz": 1.7, "highest_NQR_line_MHz": 0.476}, "O3": {"Vzz_1e21_V_per_m2": 4.12, "asymmetry": 0.91, "isotope": "17O", "quadrupole_coupling_size_MHz": 2.55, "highest_NQR_line_MHz": 0.684}}}, "structure": {"cell": {"a": 8.652, "c": 4.584}, "sites": [["Ni", "1a", 0, 0, 0], ["Ni", "2d", "1/3", "2/3", 0.4912], ["Nb", "3e", 0.6305, 0, 0], ["Nb", "3f", 0.2961, 0, 0.5], ["O", "6g", 0.1043, 0.5441, 0.7381], ["O", "6g", 0.1089, 0.881, 0.7632], ["O", "6g", 0.2115, 0.7794, 0.2563]], "relaxed_in": "r²SCAN+U (U = 2.4 eV on Ni)", "starting_structure": "a calculated one from the Alexandria database"}, "ground_state": {"method": "r²SCAN+U", "program": "our DFT code", "energy_above_hull_meV_per_atom": 17, "magnetic_order": "antiferromagnetic"}, "notes_on_the_results": {"notes": ["By Löwdin's projections, Nb1's d orbitals hold 2.98 electrons, and dxy + dx²−y² − (dxz + dyz)/2 − dz² is −0.09, with z along the axis of Vzz; Nb2's d orbitals hold 3.00 electrons, and dxy + dx²−y² − (dxz + dyz)/2 − dz² is +0.06, with z along the axis of Vzz. These counts move charge from anions to cations, so they compare only between sites with like neighbours, and to about 0.03 electron. A positive imbalance makes Vzz more positive, but uneven p orbitals, which aren't counted, often outweigh it.", "At Ni1, Vzz is under 0.005 in size, and is counted as zero.", "The gradient at Ni2 is less sure than the known error says. In our repeats of gradients over 0.3 × 10²¹ V/m² that passed our other checks, our DFT code's and VASP's sizes differed by over a quarter at 17 of 48 sites of Ni and 12 of 44 of Ir, against 4% of all others.", "The gradients are those of the magnetic state, whose order, uneven filling of the orbitals or slight distortion can give a site a gradient or an asymmetry that the structure's symmetry forbids. Where it makes a site's atoms differ, the largest is given. Vzz runs from −0.36 to −0.33 at Ni2. An NQR line leaves out the hyperfine field of that order, which would split it.", "Where the asymmetry is near 1, Vzz's sign and axis say little.", "The remaining notes are on the crystal's structure and ground state.", "The crystal lies 17 meV per atom above another structure of this formula, a measured one (COD 2002316) in space group Pbcn."]}, "run_times": {"this_property": ["Our DFT code, r²SCAN+U single point with electric field gradients (54 atoms, 100 k-points, spin-polarised): 95 s on 16 vCPUs (AMD EPYC).", "Our DFT code, r²SCAN+U single point (54 atoms, 100 k-points, spin-polarised): 2.1 min on 16 vCPUs (AMD EPYC).", "Together these used 59 vCPU-minutes."]}}